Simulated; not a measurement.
{"formula": "Y3In5", "space_group": "Cmcm", "property": "optical response and colour of a metal", "method": {"name": "r²SCAN", "program": "dft", "known_error": "In our tests on 21 metals, its reflectance near 633 nm missed the measured one by 4 percentage points in the median, but by 19 to 28 in copper, TiN and AuAl₂, and in an earlier test by 38 in VN."}, "notes": ["The spectrum is that of independent particles, without local fields or spin–orbit coupling. The free electrons' damping isn't calculated, but taken as 0.1 eV. The transitions between bands are smeared by 0.1 eV, and their lifetimes, which would smooth peaks and dips, are left out.", "A reflectance is a flat surface's at normal incidence, and the colour is that of its mirror reflection in daylight. They and ε are means over polarisations. The film is free-standing and has that mean ε, and the sunlight is AM1.5G. The sphere is far smaller than the wavelength, and a value for a range is a mean over photon energy.", "The lowest plasmon is taken as the first energy at which ε₁ rises through zero with an ε₂ under 2, or under 5 if that zero is sharp. The strongest peak of energy loss can lie far higher. Over 8 eV ε₁ often grazes zero, so the plasmon can be many eV wide, and another zero could have counted. Its energy hasn't been tested against measurement."], "values": {"unscreened_plasma_energy_of_free_electrons_eV": 3.24, "least_unscreened_plasma_energy_over_polarisations_eV": 2.79, "polarisation_of_plasmon_and_onset": "along a", "lowest_plasmon_eV": 12.44, "interband_onset_eV": null, "reflectance_percent": {"450 nm": 52, "550 nm": 53, "633 nm": 56, "650 nm": 56}, "permittivity_at_633_nm": {"ε1": -2.3, "ε2": 20}, "interband_ε2": {"0.5 eV": 71, "0.75 eV": 46, "1 eV": 39, "1.25 eV": 28, "1.5 eV": 21, "2 eV": 19, "3 eV": 14, "5 eV": 8.2}, "plasmonic_quality_−ε1/ε2_at_633_nm": 0.12, "colour_CIELAB": {"L*": 78, "a*": 1, "b*": 2, "C*": 2}, "sunlight_absorbed_by_an_opaque_piece_percent": 41, "daylight_through_a_10_nm_film_percent": 25, "width_of_hyperbolic_range_eV": 0.0, "absorption_of_a_small_sphere_in_water_um2_per_um3": {"400 to 700 nm": 16, "700 to 1350 nm": 5.5}, "mean_interband_ε2_from_800_to_2500_nm": 38}, "structure": {"cell": {"a": 9.879, "b": 8.059, "c": 10.364}, "sites": [["Y", "4c", 0, 0.1259, 0.25], ["Y", "8e", 0.2969, 0, 0], ["In", "4c", 0, 0.5097, 0.25], ["In", "8f", 0, 0.1904, 0.5467], ["In", "8g", 0.2156, 0.7918, 0.25]], "relaxed_in": "r²SCAN", "starting_structure": "a calculated one from the Materials Project"}, "ground_state": {"method": "r²SCAN", "program": "dft", "energy_above_hull_meV_per_atom": 0, "magnetic_order": "none"}, "notes_on_the_results": {"notes": ["The free electrons' plasma energy is 3.24 eV (3.5 along a, 2.8 along b and 3.4 along c). The plasmon is given for light polarised along a, where the crystal conducts best. With the transitions between bands, the lowest plasmon lies at 12.44 eV, where that polarisation's ε₁ rises through zero and ε₂, with the free electrons' part, is 0.16.", "For light polarised along a, the ε₂ of the transitions between bands is already over 1 at 0.3 eV, the lowest energy that is looked at, so no onset is given. A clear window, in which it stays under 1 just above the plasmon, is looked for only where the plasmon lies under 5 eV.", "At 633 nm, by axis, ε is −2.2 + 18i along a, −6.5 + 20i along b and 1.7 + 21i along c. Depending on the polarisation, it reflects 54% along a, 61% along b and 53% along c, a contrast of 8 points.", "The absorption of a small sphere of it in water has no strong, clear peak between 0.5 and 5 eV, but rises to 64 μm² per μm³ by 5 eV. The sphere's plasmon needs ε₁ near −3.5 and a small ε₂.", "From 1.38 eV to 2.42 eV, ε₁ is negative for one polarisation and positive for another. But to count as hyperbolic it has to be larger in size than ε₂ in both, and no such range is 0.05 eV wide. Within that stretch it comes nearest at 1.60 eV, where ε is −5.1 + 18i along a, −5.8 + 24i along b and 5.3 + 20i along c."]}, "run_times": {"this_property": ["r²SCAN single point with independent-particle optics (16 atoms, 144 k-points, 144 empty bands): 59 min on 4 vCPUs (AMD EPYC)."]}}